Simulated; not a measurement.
{"formula": "ScHfIrGa", "space_group": "P4mm", "property": "Mössbauer parameters", "of": {"nucleus": "193Ir"}, "method": {"name": "r²SCAN", "program": "dft", "known_error": "These runs use's own PAW data, which differ from the ground state's."}, "notes": ["Spin–orbit coupling is left out, which can move the gradients at and beside Hf and Ir. In our tests it moved some heavy elements' by next to nothing, and Bi's in Bi₂Se₃ by over half."], "structure": {"cell": {"a": 3.331, "c": 6.412}, "sites": [["Sc", "1a", 0, 0, 0], ["Hf", "1a", 0, 0, 0.4828], ["Ir", "1b", 0.5, 0.5, 0.2531], ["Ga", "1b", 0.5, 0.5, 0.7421]], "relaxed_in": "r²SCAN", "starting_structure": "a calculated one from the Alexandria database"}, "values": {"sites": {"Ir": {"isomer_shift_mm_per_s": 1.3, "quadrupole_splitting_mm_per_s": -1.4, "Vzz_1e21_V_per_m2": -9.06, "asymmetry": 0, "Vzz_axis": "along c"}}}, "ground_state": {"method": "r²SCAN", "program": "dft", "energy_above_hull_meV_per_atom": 101, "magnetic_order": "none"}, "notes_on_the_results": {"notes": ["The parameters are for atoms at rest. Velocities are for the γ ray of 73 keV. The splitting has the sign of eQVzz, for the ground level's tabulated quadrupole moment Q of +751 mb (Stone, IAEA, INDC(NDS)-0833, 2021).", "By Löwdin's projections in the DFT code, Ir's d orbitals hold 8.03 electrons, and dxy + dx²−y² − (dxz + dyz)/2 − dz² is −0.02, with z along the axis of Vzz. These counts move charge from anions to cations, so they compare only between sites with like neighbours, and to about 0.03 electron. A positive imbalance makes Vzz more positive, but uneven p orbitals, which aren't counted, often outweigh it.", "The isomer shift is against Ir metal, from the density at the nucleus by a straight line that is fitted to the measured shifts of 7 sites. So few sites make the known error itself unsure, and five of them are complex ions, which we calculated in salts of our own choice."]}, "run_times": {"this_property": ["r²SCAN single point with electric field gradients (4 atoms, 13,824 k-points): 2.8 min on 4 vCPUs (Intel Xeon).", "r²SCAN single point with electric field gradients on a coarser k-mesh as a check (4 atoms, 5,202 k-points): 44 s on 4 vCPUs (Intel Xeon).", "r²SCAN single point (4 atoms, 2,800 k-points): 32 s on 4 vCPUs (AMD EPYC).", "Together these used 16 vCPU-minutes."]}}